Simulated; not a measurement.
{"material": "amorphous Pr₀.₇Ga₀.₃O₁.₅ on Ge", "family": "amorphous insulators on silicon, germanium and other cubic channels", "design": {"channel": "Ge", "host": "Pr", "guest": "Ga", "share": 0.3, "nitrogen": 0}, "what": "one cell of amorphous Pr₀.₇Ga₀.₃O₁.₅", "formula": "Ga12Pr28O60", "method": "Quenched from the melt with the learned potential PET-MAD, which also gave the vibrations, and relaxed with its cell in r²SCAN (our DFT code). The gap with vibrations is from one snapshot, so its difference from the gap at rest is noisy. A gap is at Γ. It passes over one filled level for every 20 anions, and up to as many empty ones that are spread over fewer than ten atoms. The optical permittivity is from r²SCAN in VASP.", "check_against_measurements": {"summary": "This method failed its check, against internal photoemission from one group on 12 channels and photoemission from seven groups on silicon. Between channels, a change in the insulator's conduction edge over the channel's valence edge was 0.68 eV off (root mean square), where 0.5 was allowed and predicting no change gives 0.70. A change of insulator was 0.69 eV off for electrons, against 0.64, and 0.87 for holes, against 0.92. Without silica, both were about twice as far off as predicting no change. Against internal photoemission, the conduction edges of insulators other than silica lay 0.5 eV too low on silicon, on average, and 0.5 eV too high on germanium. Barriers for holes were 0.7 eV too high on average, and Al₂O₃'s and HfO₂'s on silicon 0.9 to 2.3 eV too high. Nine of the alloy channels weren't compared, SiGe among them. The channel's gap, which the barrier for electrons subtracts, is unchecked, as are the density, the permittivity and the bonds.", "properties": {}}, "known_limit": "Where our DFT code holds a lanthanide's 4f shell in the core, it uses pslibrary's PAW files with an added f projector. That projector was set by agreement with VASP, so a repeat in VASP isn't wholly independent.", "caveats": ["The learned potential treated Pr as La. DFT has Pr with its 4f shell in the core, so the edges leave out any 4f levels.", "By our own rule, a cell is partly crystallised if its cations' strongest Bragg peak is over half a perfect crystal's. Glassy ones have 0.15 to 0.4 of it, and some lie between.", "The hybrid's gaps of these glasses can miss those of real films by about 2 eV either way. Silica's is 9.9 eV against a measured 8.9 (Afanas'ev and Stesmans, 2000)."], "quench_ps": 14.7, "partly_crystallised": false, "density_g_cm3": 6.08, "optical_permittivity_zz": 3.955, "gap_ev": {"r2scan": 3.591, "hse06": 4.577, "dielectric_dependent_pbe0": 5.338, "dielectric_dependent_pbe0_with_vibrations": 5.087}, "cations": {"Ga": {"anions_around": 4.333, "median_bond_angstrom": 1.863}, "Pr": {"anions_around": 6.607, "median_bond_angstrom": 2.447}}, "largest_force_left_ev_angstrom": 0.046, "structure_from_learned_potential": {"lattice_angstrom": [[11.766, 0.0, 0.0], [0.0, 11.766, 0.0], [0.0, 0.0, 11.766]], "sites_fractional": [["O", 0.0632, 0.3073, 0.6535], ["Ga", 0.2263, 0.6267, 0.224], ["Pr", 0.8322, 0.9984, 0.5836], ["Ga", 0.7903, 0.3342, 0.6105], ["O", 0.707, 0.0702, 0.7376], ["O", 0.0285, 0.0675, 0.5169], ["O", 0.9553, 0.6116, 0.395], ["Ga", 0.329, 0.4603, 0.405], ["Ga", 0.6421, 0.5919, 0.9088], ["Pr", 0.2978, 0.7227, 0.6432], ["O", 0.2765, 0.1214, 0.5749], ["O", 0.2115, 0.2536, 0.1879], ["Pr", 0.9335, 0.6627, 0.1813], ["Pr", 0.0963, 0.8993, 0.1215], ["O", 0.2776, 0.8487, 0.024], ["O", 0.1293, 0.7484, 0.2476], ["O", 0.3746, 0.6671, 0.2087], ["O", 0.4158, 0.1333, 0.3457], ["Pr", 0.2256, 0.1583, 0.3823], ["O", 0.9111, 0.8633, 0.1954], ["Pr", 0.7977, 0.3178, 0.0983], ["Ga", 0.0041, 0.2219, 0.5336], ["O", 0.4761, 0.1943, 0.7586], ["O", 0.6781, 0.5285, 0.762], ["O", 0.2527, 0.871, 0.5201], ["Pr", 0.4122, 0.2758, 0.138], ["O", 0.7283, 0.8278, 0.636], ["Pr", 0.4284, 0.9811, 0.4897], ["O", 0.0173, 0.7188, 0.0112], ["Pr", 0.9122, 0.8075, 0.8739], ["O", 0.194, 0.5234, 0.3448], ["O", 0.9302, 0.6025, 0.7883], ["Pr", 0.7979, 0.4811, 0.3632], ["O", 0.9662, 0.1993, 0.1298], ["O", 0.6146, 0.427, 0.408], ["O", 0.2016, 0.1545, 0.8109], ["O", 0.5518, 0.8262, 0.4264], ["Pr", 0.1048, 0.544, 0.9214], ["O", 0.7467, 0.4768, 0.9594], ["O", 0.7078, 0.7299, 0.9155], ["O", 0.4065, 0.5764, 0.4813], ["Pr", 0.3784, 0.0442, 0.8583], ["Pr", 0.1255, 0.0102, 0.6929], ["O", 0.8481, 0.209, 0.5386], ["Pr", 0.921, 0.1098, 0.2947], ["O", 0.1494, 0.5417, 0.1162], ["Ga", 0.8095, 0.0925, 0.8571], ["O", 0.211, 0.6812, 0.8279], ["O", 0.9474, 0.1254, 0.7897], ["Ga", 0.202, 0.8241, 0.8894], ["O", 0.7241, 0.6391, 0.2508], ["O", 0.639, 0.3062, 0.6321], ["Pr", 0.6161, 0.8656, 0.7972], ["O", 0.7402, 0.0418, 0.2793], ["O", 0.7968, 0.2834, 0.2942], ["O", 0.2739, 0.8935, 0.7659], ["O", 0.259, 0.4225, 0.8911], ["O", 0.5214, 0.9446, 0.9536], ["O", 0.1128, 0.0059, 0.2928], ["Pr", 0.5297, 0.5966, 0.3149], ["O", 0.6907, 0.6385, 0.4986], ["O", 0.0475, 0.2877, 0.3983], ["O", 0.0257, 0.3456, 0.9193], ["O", 0.7372, 0.1923, 0.9515], ["O", 0.5896, 0.8636, 0.1705], ["Pr", 0.6554, 0.0287, 0.0863], ["Pr", 0.4566, 0.7774, 0.0613], ["Pr", 0.7292, 0.8391, 0.3097], ["Pr", 0.6174, 0.2174, 0.3597], ["O", 0.1108, 0.6709, 0.5705], ["Ga", 0.4047, 0.4743, 0.8941], ["Pr", 0.0776, 0.4933, 0.5143], ["O", 0.9598, 0.8741, 0.6861], ["Ga", 0.9823, 0.2791, 0.7871], ["O", 0.4876, 0.6079, 0.9339], ["Ga", 0.6073, 0.7607, 0.5547], ["O", 0.7878, 0.9566, 0.9287], ["O", 0.0817, 0.9285, 0.911], ["Ga", 0.5773, 0.1196, 0.6594], ["Pr", 0.0805, 0.387, 0.2222], ["O", 0.9065, 0.4643, 0.1757], ["Pr", 0.8771, 0.6921, 0.5824], ["O", 0.6017, 0.2103, 0.1572], ["O", 0.6123, 0.0852, 0.5115], ["O", 0.4144, 0.4231, 0.2813], ["O", 0.5072, 0.7198, 0.6668], ["O", 0.2615, 0.3691, 0.5104], ["O", 0.4928, 0.98, 0.6812], ["Pr", 0.2951, 0.2901, 0.6928], ["O", 0.8827, 0.855, 0.4536], ["O", 0.3266, 0.1427, 0.0167], ["O", 0.838, 0.3459, 0.7655], ["Pr", 0.0848, 0.8346, 0.4225], ["Pr", 0.5595, 0.5017, 0.5978], ["Ga", 0.8243, 0.4964, 0.8179], ["O", 0.4439, 0.4364, 0.7445], ["Pr", 0.1398, 0.1917, 0.9974], ["O", 0.4916, 0.3736, 0.9795], ["O", 0.865, 0.4607, 0.5568], ["Pr", 0.614, 0.3164, 0.8399]]}, "structure_after_r2scan": {"lattice_angstrom": [[11.441, 0.029, 0.282], [0.029, 11.361, -0.035], [0.282, -0.035, 12.072]], "sites_fractional": [["O", 0.0682, 0.2924, 0.6461], ["Ga", 0.2357, 0.618, 0.2169], ["Pr", 0.8255, 0.9908, 0.5971], ["Ga", 0.776, 0.3311, 0.6002], ["O", 0.6978, 0.0455, 0.7538], ["O", 0.0265, 0.0368, 0.5259], ["O", 0.9841, 0.533, 0.341], ["Ga", 0.3557, 0.4568, 0.4026], ["Ga", 0.5947, 0.5768, 0.9132], ["Pr", 0.287, 0.6963, 0.6364], ["O", 0.2659, 0.1113, 0.573], ["O", 0.2512, 0.2736, 0.1935], ["Pr", 0.937, 0.6669, 0.1978], ["Pr", 0.1042, 0.9033, 0.1153], ["O", 0.2854, 0.8608, 0.0115], ["O", 0.1376, 0.7462, 0.2443], ["O", 0.3917, 0.6501, 0.1944], ["O", 0.4398, 0.1124, 0.3654], ["Pr", 0.2494, 0.165, 0.3671], ["O", 0.9244, 0.8865, 0.2194], ["Pr", 0.82, 0.3238, 0.0749], ["Ga", 0.0103, 0.1984, 0.5327], ["O", 0.45, 0.1995, 0.75], ["O", 0.6579, 0.551, 0.7621], ["O", 0.2562, 0.853, 0.5155], ["Pr", 0.428, 0.3535, 0.1315], ["O", 0.7201, 0.8121, 0.6461], ["Pr", 0.4236, 0.9788, 0.5174], ["O", 0.0146, 0.7248, 0.0274], ["Pr", 0.9006, 0.8073, 0.8935], ["O", 0.2229, 0.508, 0.3333], ["O", 0.9096, 0.6067, 0.8102], ["Pr", 0.7885, 0.4811, 0.3765], ["O", 0.0054, 0.2064, 0.1234], ["O", 0.664, 0.3634, 0.4852], ["O", 0.1972, 0.1456, 0.8221], ["O", 0.5614, 0.827, 0.4297], ["Pr", 0.0657, 0.5349, 0.9435], ["O", 0.7154, 0.4556, 0.9502], ["O", 0.6597, 0.7193, 0.9516], ["O", 0.4111, 0.584, 0.4799], ["Pr", 0.3752, 0.0394, 0.8583], ["Pr", 0.1173, 0.9952, 0.7061], ["O", 0.8503, 0.1989, 0.5388], ["Pr", 0.9351, 0.1196, 0.2815], ["O", 0.1785, 0.5236, 0.1081], ["Ga", 0.8018, 0.0833, 0.8595], ["O", 0.2118, 0.6512, 0.8417], ["O", 0.9361, 0.114, 0.7713], ["Ga", 0.2096, 0.8066, 0.8886], ["O", 0.7377, 0.6533, 0.2692], ["O", 0.6364, 0.2922, 0.6861], ["Pr", 0.5816, 0.8266, 0.7932], ["O", 0.7385, 0.066, 0.2641], ["O", 0.8247, 0.3081, 0.2706], ["O", 0.2746, 0.8734, 0.7599], ["O", 0.237, 0.4133, 0.8942], ["O", 0.5231, 0.9515, 0.9539], ["O", 0.1298, 0.0151, 0.2877], ["Pr", 0.5323, 0.6515, 0.3247], ["O", 0.6742, 0.6147, 0.4989], ["O", 0.055, 0.2646, 0.3965], ["O", 0.0007, 0.3328, 0.9138], ["O", 0.7292, 0.1934, 0.9495], ["O", 0.5894, 0.8636, 0.184], ["Pr", 0.6399, 0.0436, 0.0853], ["Pr", 0.4701, 0.7811, 0.0561], ["Pr", 0.7371, 0.8696, 0.313], ["Pr", 0.6165, 0.2134, 0.3555], ["O", 0.0899, 0.657, 0.5605], ["Ga", 0.3469, 0.5348, 0.8616], ["Pr", 0.0844, 0.4685, 0.4959], ["O", 0.9481, 0.8601, 0.7065], ["Ga", 0.973, 0.2729, 0.778], ["O", 0.4487, 0.6674, 0.883], ["Ga", 0.6125, 0.7534, 0.5522], ["O", 0.7987, 0.967, 0.964], ["O", 0.081, 0.9106, 0.9053], ["Ga", 0.584, 0.1275, 0.6695], ["Pr", 0.0722, 0.3872, 0.2227], ["O", 0.938, 0.4847, 0.104], ["Pr", 0.8866, 0.6824, 0.61], ["O", 0.599, 0.2475, 0.145], ["O", 0.6261, 0.0812, 0.5244], ["O", 0.4863, 0.4203, 0.3121], ["O", 0.4901, 0.7218, 0.6491], ["O", 0.2789, 0.3521, 0.4938], ["O", 0.489, 0.9826, 0.6974], ["Pr", 0.2807, 0.284, 0.6841], ["O", 0.8818, 0.8318, 0.4636], ["O", 0.3971, 0.2084, 0.983], ["O", 0.8408, 0.3553, 0.7456], ["Pr", 0.0894, 0.8538, 0.417], ["Pr", 0.5478, 0.4918, 0.6111], ["Ga", 0.7979, 0.492, 0.8178], ["O", 0.3663, 0.4881, 0.711], ["Pr", 0.1808, 0.2457, 0.9877], ["O", 0.4758, 0.4627, 0.9567], ["O", 0.8776, 0.4662, 0.5511], ["Pr", 0.5709, 0.2943, 0.8788]]}, "run_times": ["r²SCAN and HSE06 on the channel's crystal in our DFT code (8 atoms): 44 s on 16 vCPUs (Intel Xeon).", "melt, quench and vibrations of the glass with PET-MAD, 6 runs (100 atoms): 1,234 to 2,004 s each on 4 vCPUs (AMD EPYC, Intel Xeon).", "r²SCAN relaxation of the glass in our DFT code, 6 runs (100 atoms): 270 to 1,003 s each on 16 vCPUs (AMD EPYC, Intel Xeon).", "levels of the glass in our DFT code, once with HSE06 and twice with dielectric-dependent PBE0, 6 runs (100 atoms): 258 to 734 s each on 16 vCPUs (AMD EPYC, Intel Xeon).", "melt and quench of the insulator on the channel with PET-MAD, 10 runs (229 atoms): 833 to 2,059 s each on 16 vCPUs (AMD EPYC, Intel Xeon).", "r²SCAN relaxation of the stack in our DFT code, 10 runs (229 atoms): 389 to 681 s each on 16 vCPUs (AMD EPYC, Intel Xeon)."]}